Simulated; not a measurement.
{"formula": "AgMgAsO4", "space_group": "I-4", "property": "quasiparticle band gap", "method": {"name": "G₀W₀ from r²SCAN with the DFT code's correction for the incomplete basis, without phonons or spin–orbit coupling, but for the values that name the coupling", "program": "The DFT code, with the basis correction from", "known_error": "In our tests on 29 compounds of Ag, G₀W₀ from r²SCAN with the basis correction and the self-energy's diagonal alone missed 16 measured band gaps by 0.2 eV on average (by 7% in the median) and by 0.4 at worst, and was too wide in 4 and too narrow in 12. It lay from 0.27 eV below to 0.70 eV above the 13 measured optical gaps, which excitons can lower, and differed from them by 9% in the median. Spin–orbit coupling was included in those tests."}, "notes": ["For the gap with spin–orbit coupling, each band edge is moved as the coupling moves it in r²SCAN.", "Excitons absorb light below this gap: by some tens of meV in a covalent semiconductor, by up to several tenths of an eV in an oxide, and by 1 to 4 eV where molecular ions or separate groups, such as NO₂⁻ or VO₄³⁻, hold them.", "Coordinates of k are in the reciprocal axes of the conventional cell."], "values": {"band_gap_eV": 4.98, "gap_type": "indirect", "valence_top_at": "near k = (0.14, 0.71, 0)", "conduction_bottom_at": "Γ", "least_direct_gap_eV": 5.37, "least_direct_gap_at": "Γ", "numerical_error_eV": 0.32, "quasiparticle_weight_at_valence_top": 0.78, "quasiparticle_weight_at_conduction_bottom": 0.85, "gap_between_the_same_states_in_r²SCAN_eV": 2.19, "gap_between_the_same_states_with_bare_exchange_eV": 12.0, "band_gap_with_spin_orbit_eV": 4.92, "valence_top_with_spin_orbit_at": "near k = (0.25, 0.08, 1)", "least_direct_gap_with_spin_orbit_eV": 5.3}, "structure": {"cell": {"a": 5.25, "c": 7.857}, "sites": [["Ag", "2a", 0, 0, 0], ["Mg", "2b", 0, 0, 0.5], ["As", "2c", 0, 0.5, 0.25], ["O", "8g", 0.1494, 0.2806, 0.3713]], "relaxed_in": "r²SCAN", "starting_structure": "a calculated one from the Alexandria database"}, "ground_state": {"method": "r²SCAN", "program": "dft", "energy_above_hull_meV_per_atom": 55, "band_gap_eV": 2.19, "magnetic_order": "none"}, "notes_on_the_results": {"notes": ["On 64 k-points, with the screening and the empty bands cut off at 100 eV, G₀W₀'s gap is an unconverged 4.18 eV between the final edge states. Extrapolating the mesh, from 32 and 64 points, changes that by 0.00 eV. The DFT code's own correction for the incomplete basis, taken from two further runs on that finer mesh, one without it and one with it and with the program's own choice of bands and screening cutoff, changes it by +0.80 eV. An edge lies between the mesh's points, where the correction is interpolated. The numerical error is about ±0.32 eV, mostly from the basis. The basis's share of that error isn't measured for this crystal, but is taken as 40% of the correction, and at least 0.25 eV.", "G₀W₀ more than doubles r²SCAN's gap, so it depends more than usual on that start. In our tests on 14 such crystals (with an extrapolated basis), a start from HSE06 gave 0.1 to 1.3 eV more, with a median of 0.45.", "The compact d levels of Ag converge very slowly with the basis in GW, so where they form a band edge, the gap rests on the DFT code's correction for that basis, and may be off by a few tenths of an eV.", "As is usual, this G₀W₀ takes only the self-energy's diagonal, and linearises the quasiparticle equation. The weights Z are from the runs without the basis correction.", "The DFT code gives the quasiparticle levels and their correction for the basis, and our own scripts extrapolate them in k-points and interpolate them onto a denser mesh of k-points."]}, "run_times": {"this_property": ["G₀W₀@r²SCAN quasiparticle energies with their ground state, 2 runs (7 atoms, 280 bands, 100 eV screening cutoff): 28 s (32 k-points) and 53 s (4×4×4 k-mesh) on 4 vCPUs (Intel Xeon).", "G₀W₀@r²SCAN quasiparticle energies without the basis correction, with their ground state (7 atoms, 4×4×4 k-mesh, 280 bands, 100 eV screening cutoff): 84 s on 4 vCPUs (Intel Xeon).", "G₀W₀@r²SCAN quasiparticle energies with the basis correction, with their ground state (7 atoms, 4×4×4 k-mesh, 191 bands, 100 eV screening cutoff): 1.7 min on 4 vCPUs (Intel Xeon).", "r²SCAN+SOC single point with band energies (7 atoms, 72 k-points, with a search for the band edges over many further k-points): 8 s on 16 vCPUs (Intel Xeon).", "r²SCAN single point with band energies (7 atoms, 72 k-points, bands at 2 k-points): 8 s on 4 vCPUs (Intel Xeon).", "Together these used 20 vCPU-minutes."]}}